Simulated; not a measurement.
{"formula": "CaSO4", "space_group": "P2_1/c", "property": "band gap", "method": {"name": "HSE06, without phonons or spin–orbit coupling, but for the values that name the coupling", "program": "dft"}, "notes": ["The remaining notes are on the crystal's structure and ground state.", "A real form can lie above another if it is made at high pressure or temperature. DFT can also misrank two forms, as r²SCAN puts rutile above anatase, and hcp Co above bcc."], "structure": {"cell": {"a": 6.357, "b": 6.893, "c": 8.092, "beta": 126.53}, "sites": [["Ca", "4e", 0.1847, 0.1555, 0.2809], ["S", "4e", 0.3104, 0.662, 0.1965], ["O", "4e", 0.1306, 0.6678, 0.6205], ["O", "4e", 0.1944, 0.5096, 0.2481], ["O", "4e", 0.3329, 0.6011, 0.0324], ["O", "4e", 0.4214, 0.2096, 0.1253]], "relaxed_in": "r²SCAN", "starting_structure": "a calculated one from the Materials Project"}, "values": {"band_gap_eV": 8.21, "gap_type": "direct", "valence_top_at": "Γ", "conduction_bottom_at": "Γ", "least_direct_gap_eV": 8.21, "band_gap_with_spin_orbit_eV": 8.21}, "ground_state": {"method": "r²SCAN", "program": "dft", "energy_above_hull_meV_per_atom": 14, "band_gap_eV": 7.04, "magnetic_order": "none"}, "notes_on_the_results": {"notes": ["Spin–orbit coupling doesn't change the gap in r²SCAN on this structure, and so is taken not to change HSE06's.", "The remaining notes are on the crystal's structure and ground state.", "The crystal lies 14 meV per atom above another structure of this formula, a measured one (COD 9017811) in space group Cmcm."], "on_the_method": {"known_error": "In our tests on 19 crystals other than halides to which it gave over 6 eV, HSE06 missed the measured gap, mostly an edge of absorption, by 0.65 eV on average, and was usually too narrow."}}, "run_times": {"this_property": ["HSE06 single point with band energies (24 atoms, 3×3×3 k-mesh, bands at 9 k-points): 19 s on 16 vCPUs (AMD EPYC).", "r²SCAN+SOC single point with band energies (24 atoms, 36 k-points, with a search for the band edges over many further k-points): 28 s on 16 vCPUs (AMD EPYC).", "Together these used 13 vCPU-minutes.", "Of these, the runs added for a study of the band edges with spin–orbit coupling (methods run: r²SCAN+SOC) used 7.5 vCPU-minutes.", "A calculation may also rest on runs that weren't added for it."]}}